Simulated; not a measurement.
{"formula": "BaPdTe", "space_group": "P6_3/mmc", "property": "electric field gradients and quadrupole couplings", "method": {"name": "r²SCAN+rVV10", "program": "dft", "known_error": "In our tests on 74 crystals, 83 quadrupole couplings of various elements lay typically 10% from the measured ones, and within 25% four times in five, though small ones can be far off."}, "notes": ["The gradients are for atoms at rest. Vzz is the tensor's principal value of largest size. A coupling is the size of eQVzz/h, for the isotope's tabulated quadrupole moment Q (Stone, IAEA, INDC(NDS)-0833, 2021).", "Spin–orbit coupling is left out, which can move the gradients at and beside Te. In our tests it moved some heavy elements' by next to nothing, and Bi's in Bi₂Se₃ by over half.", "The remaining notes are on the crystal's structure and ground state.", "Without spin–orbit coupling, a narrow gap in r²SCAN+rVV10 of a compound of Sb, Te, Hg or Tl can be too wide as well as too narrow."], "values": {"sites": {"Ba": {"Vzz_1e21_V_per_m2": -2.01, "asymmetry": 0.0, "Vzz_axis": "along c", "isotope": "137Ba", "quadrupole_coupling_size_MHz": 11.5, "highest_NQR_line_MHz": 5.73}, "Pd": {"Vzz_1e21_V_per_m2": null}, "Te": {"Vzz_1e21_V_per_m2": -18.3, "asymmetry": 0.0}}}, "structure": {"cell": {"a": 4.705, "c": 9.022}, "sites": [["Ba", "2a", 0, 0, 0], ["Pd", "2c", "1/3", "2/3", 0.25], ["Te", "2d", "1/3", "2/3", 0.75]], "relaxed_in": "r²SCAN+rVV10", "starting_structure": "a calculated one from the Alexandria database"}, "ground_state": {"method": "r²SCAN+rVV10", "program": "dft", "energy_above_hull_meV_per_atom": 48, "magnetic_order": "none"}, "notes_on_the_results": {"notes": ["In 10²¹ V/m², Vzz comes out as +16.4 (asymmetry 0.00) at Pd. That isn't given as a value, since it's what is left of large parts that cancel, on which our codes have disagreed."]}, "run_times": {"this_property": ["r²SCAN+rVV10 single point with electric field gradients (6 atoms, 256 k-points): 9 s on 4 vCPUs (AMD EPYC)."]}}